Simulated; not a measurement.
{"formula": "BaLa2PdO5", "space_group": "P4/mbm", "property": "Bader charges", "method": {"name": "r²SCAN, with Bader's analysis of the density", "program": "our DFT code", "known_error": "In our tests on over 100 crystals, our DFT code's and VASP's mean charges of an element differed by 0.01 e in the median, and by about 0.3 e at most, in perchlorates, where our DFT code's match a calculation with all the electrons."}, "notes": ["Sites are numbered by element in the order of the structure's list, and are given only where an element's atoms differ by 0.05 e or more.", "A Bader charge is not an oxidation state: in a salt it's usually smaller, and in an alloy it also counts how the atoms share the space.", "Our own script averages the atoms' charges, and gives any maximum of the density on a bond between two like atoms of a non-metal or metalloid to those atoms.", "The remaining notes are on the crystal's structure and ground state.", "In our tests on compounds of Rh, Ir, Pd, Pt or Au with oxygen or a halogen, the gap in r²SCAN was typically 30 to 50% narrower than HSE06's, which may itself be too wide."], "values": {"mean_charges_e": {"Ba": 1.56, "La": 2.08, "Pd": 0.73, "O": -1.29}, "charges_of_unlike_sites_e": {"O1": -1.41, "O2": -1.26}, "mean_basin_volumes_Å3": {"Ba": 23.8, "La": 17.3, "Pd": 16.9, "O": 13.1}}, "structure": {"cell": {"a": 6.887, "c": 5.939}, "sites": [["Ba", "2a", 0, 0, 0], ["La", "4h", 0.1747, 0.6747, 0.5], ["Pd", "2d", 0, 0.5, 0], ["O", "2b", 0, 0, 0.5], ["O", "8k", 0.3582, 0.8582, 0.2448]], "relaxed_in": "r²SCAN", "starting_structure": "a calculated one from the Open Quantum Materials Database"}, "ground_state": {"method": "r²SCAN", "program": "our DFT code", "energy_above_hull_meV_per_atom": 0, "magnetic_order": "none"}, "run_times": {"this_property": ["Our DFT code, r²SCAN single point with Bader charges (18 atoms, 128 k-points): 15 s on 4 vCPUs (AMD EPYC)."]}}